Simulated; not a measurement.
{"material": "amorphous W₃₃Ti₁₆Te₅₁ oxide", "family": "optical oxide films and glasses", "design": {"base": "Te", "second": "Ti", "second_percent": 16, "third": "W", "third_percent": 33, "fourth": null, "fourth_percent": 0}, "nominal_atomic_percent": {"O": 69.97, "Te": 15.32, "Ti": 4.8, "W": 9.91}, "method": "One cell of this glass, which learned potentials quenched from the melt and DFT then relaxed. One cell's values scatter about the glass's. Springs kept the hot anions from pairing. So fast a quench leaves more disorder than a real glass has, and the composition may really crystallise or unmix. VASP then calculated the cells in r²SCAN+rVV10 at one k-point, without spin. A cell counts as relaxed if no force is over 0.15 eV/Å. A learned potential proposes how the ions follow a strain or a field, and directions in which it slides are pinned. That can leave one cell's modulus a fifth too high. The moduli are Voigt's averages, an upper bound. Neighbours are counted within 1.32 times the cation's usual distance to its three nearest anions, and their means are over the cations. The mean bond length averages each kind of bond's median. The formation energy is from the elements' crystals and molecules, whose runs had their own cutoff and k-meshes, with no correction. The electrons' responses are plain r²SCAN's. The spectrum is of independent electrons on a finer mesh, with the empty bands raised by HSE06's shift. Tauc's line is fitted where α is 30,000 to 200,000 per cm, and no gap is given where it ends well below the cells' lowest transitions. The index is at 633 nm, from ε∞ in a finite field, with that spectrum's dispersion.", "check_against_measurements": {"summary": "Against measurements on dense films and bulk glasses of oxides and oxynitrides, this method's mean error, and its root-mean-square error in a change, were: density 1% low and 5% (45 cases); Young's modulus 18% low and 21% (29 cases); index 1% high and 3% (34 cases); dielectric constant κ 3% low and 37% (76 cases); Tauc gap 13% low and 23% (31 cases, and 1 with no value). Over amorphous materials of all sorts, they were 1% high and 2% for 50 bond lengths, and 1% high and 13% for 53 coordination numbers. No formation energy or thermal conductivity was compared.", "properties": {"density": {"bar": "met", "least_change_taken_as_resolved": "12%"}, "Young's modulus": {"bar": "missed, with an error in a change of 21% (23% among films), against a bar of 11% and 64% for predicting no change", "least_change_taken_as_resolved": "26%"}, "refractive index": {"bar": "missed, with an error in a change of 4.1% among films, against a bar of 3.5% and 19% for predicting no change", "least_change_taken_as_resolved": "7%"}, "dielectric constant κ": {"bar": "missed, with an error in a change of 37% (45% among films), against a bar of 15% and 90% for predicting no change", "least_change_taken_as_resolved": "57%"}, "Tauc gap": {"bar": "missed, with an error in a change of 23%, against a bar of 9% and 39% for predicting no change", "least_change_taken_as_resolved": "26%"}, "mean bond length": {"bar": "missed, with an error in a change of 2.7% among films, against a bar of 2% and 22% for predicting no change", "least_change_taken_as_resolved": "4%"}, "mean coordination number": {"bar": "missed, with an error in a change of 13% (15% among films), against a bar of 10% and 69% for predicting no change", "least_change_taken_as_resolved": "17%"}}}, "atoms_in_the_cell": {"O": 70, "Te": 15, "Ti": 5, "W": 10}, "density_g_per_cm3": 5.642, "youngs_modulus_gpa": 43.215, "mean_coordination": 4.567, "mean_bond_length_angstrom": 1.905, "formation_energy_ev_per_atom": -1.877, "bulk_modulus_gpa": 35.705, "shear_modulus_gpa": 16.643, "failures": [], "structure_from_the_learned_potential": {"cubic_cell_side_angstrom": 11.395, "positions_angstrom": {"O": [[7.208, 2.335, 10.503], [6.975, 1.756, 3.284], [7.069, 8.02, 8.721], [2.331, 10.375, 5.603], [9.496, 3.517, 9.451], [8.806, 1.601, 7.182], [8.9, 6.088, 9.55], [5.366, 5.28, 4.899], [10.921, 7.847, 11.063], [5.746, 3.914, 7.088], [8.018, 5.223, 7.339], [4.432, 0.196, 6.767], [7.242, 10.874, 1.817], [9.8, 8.857, 8.974], [8.893, 2.547, 1.606], [6.956, 6.972, 11.262], [8.141, 4.5, 0.169], [0.483, 2.924, 4.875], [3.919, 2.51, 5.396], [3.434, 8.406, 6.805], [10.741, 9.665, 6.273], [2.783, 9.826, 9.276], [7.093, 4.28, 2.571], [1.37, 7.579, 5.235], [11.29, 10.6, 10.252], [0.981, 0.297, 2.366], [9.76, 8.149, 3.912], [8.601, 6.523, 2.057], [6.736, 8.831, 4.3], [1.812, 1.322, 6.654], [2.518, 5.239, 0.869], [10.933, 2.705, 0.004], [10.32, 3.727, 6.723], [8.978, 8.018, 6.453], [4.19, 7.774, 4.361], [8.327, 9.789, 10.861], [4.544, 10.026, 2.194], [6.016, 6.776, 2.626], [5.034, 9.73, 10.8], [9.532, 4.495, 3.351], [2.156, 5.032, 4.355], [11.327, 6.525, 2.404], [7.705, 6.292, 4.707], [10.797, 5.859, 5.003], [3.496, 3.03, 8.085], [0.925, 8.415, 7.83], [10.688, 6.36, 7.716], [10.38, 9.912, 1.337], [2.099, 0.998, 9.566], [4.096, 3.652, 2.53], [1.492, 4.656, 6.944], [7.172, 11.026, 6.028], [9.527, 1.902, 4.298], [3.906, 7.566, 0.985], [9.102, 0.875, 10.985], [2.431, 2.361, 0.874], [7.688, 3.446, 5.098], [4.439, 7.548, 8.871], [1.968, 7.003, 9.918], [7.272, 11.279, 8.801], [4.926, 1.1, 1.528], [5.255, 5.149, 0.808], [2.56, 10.713, 0.479], [3.334, 0.468, 3.792], [2.224, 9.302, 3.263], [1.937, 3.753, 10.153], [0.607, 3.781, 2.254], [0.216, 5.328, 11.359], [10.495, 10.701, 4.001], [5.891, 7.227, 6.437]], "Te": [[5.973, 0.144, 2.994], [6.993, 1.009, 7.205], [5.488, 8.591, 7.674], [5.389, 8.754, 0.989], [7.047, 6.274, 9.49], [3.497, 11.204, 10.344], [1.248, 6.893, 0.28], [1.707, 2.644, 8.67], [3.958, 5.698, 2.123], [10.402, 1.945, 6.007], [3.979, 4.107, 6.448], [7.365, 0.104, 10.757], [4.297, 2.804, 0.868], [10.526, 0.17, 2.352], [9.178, 9.534, 5.123]], "Ti": [[7.106, 5.689, 1.288], [9.564, 4.934, 8.117], [2.658, 10.806, 2.41], [6.916, 4.81, 5.859], [2.597, 8.162, 8.635]], "W": [[8.853, 2.897, 11.031], [3.157, 0.717, 5.703], [0.96, 3.642, 0.588], [10.525, 8.185, 7.533], [9.904, 6.387, 3.349], [6.124, 7.204, 4.451], [10.187, 9.492, 10.91], [2.689, 8.632, 5.027], [0.774, 4.654, 5.324], [8.283, 3.108, 3.267]]}}, "structure_relaxed_by_dft": {"cubic_cell_side_angstrom": 11.459, "positions_angstrom": {"O": [[7.296, 2.349, 10.607], [7.195, 1.636, 2.868], [7.046, 8.128, 8.799], [2.244, 10.427, 5.658], [9.541, 3.541, 9.447], [8.677, 1.921, 7.099], [8.861, 6.125, 9.464], [5.403, 5.481, 4.956], [11.045, 7.898, 11.239], [5.704, 3.855, 7.038], [8.022, 5.122, 7.247], [4.37, 0.178, 6.809], [7.061, 10.776, 1.687], [10.01, 8.803, 9.066], [9.145, 2.752, 1.559], [7.036, 7.023, 11.297], [8.185, 4.57, 0.09], [0.415, 2.821, 4.86], [3.786, 2.506, 5.449], [3.52, 8.577, 6.849], [10.918, 9.548, 6.288], [2.792, 9.911, 9.325], [7.149, 4.263, 2.448], [1.559, 7.514, 5.225], [11.398, 10.657, 10.355], [0.926, 0.277, 2.378], [9.833, 8.172, 3.985], [8.616, 6.529, 2.121], [6.937, 8.904, 4.188], [1.743, 1.308, 6.798], [2.538, 5.299, 0.987], [11.08, 2.781, 11.321], [10.41, 3.745, 6.675], [9.086, 7.993, 6.565], [4.325, 7.983, 4.389], [8.452, 9.883, 10.838], [4.534, 10.115, 2.254], [6.069, 6.806, 2.667], [4.962, 9.724, 10.928], [9.503, 4.526, 3.506], [2.104, 4.916, 4.344], [11.316, 6.507, 2.409], [7.791, 6.325, 4.754], [10.918, 5.89, 5.031], [3.483, 3.012, 8.16], [1.026, 8.276, 7.828], [10.777, 6.265, 7.763], [10.396, 9.979, 1.362], [2.162, 1.023, 9.711], [4.209, 3.712, 2.578], [1.524, 4.524, 6.942], [7.241, 11.185, 6.058], [9.497, 1.936, 4.327], [3.894, 7.634, 1.132], [9.193, 0.92, 11.105], [2.426, 2.432, 1.032], [7.42, 3.348, 4.903], [4.465, 7.594, 8.851], [2.059, 7.172, 10.128], [7.599, 11.444, 8.804], [4.81, 1.107, 1.583], [5.268, 5.269, 0.827], [2.552, 10.783, 0.501], [3.277, 0.462, 3.858], [2.225, 9.392, 3.319], [2.103, 3.747, 10.292], [0.458, 3.816, 2.235], [0.31, 5.399, 11.401], [10.492, 10.752, 4.038], [6.019, 7.504, 6.438]], "Te": [[5.971, 0.145, 2.926], [7.001, 1.06, 7.262], [5.489, 8.747, 7.729], [5.39, 8.828, 1.07], [7.02, 6.376, 9.527], [3.527, 11.231, 10.453], [1.288, 6.961, 0.394], [1.715, 2.644, 8.843], [4.024, 5.773, 2.191], [10.384, 1.951, 6.022], [3.885, 4.047, 6.541], [7.496, 0.136, 10.746], [4.283, 2.844, 0.935], [10.545, 0.147, 2.389], [9.309, 9.522, 5.223]], "Ti": [[7.144, 5.735, 1.277], [9.53, 4.902, 8.108], [2.636, 10.902, 2.454], [6.852, 4.753, 5.812], [2.638, 8.217, 8.738]], "W": [[8.945, 2.966, 11.094], [3.051, 0.683, 5.786], [0.98, 3.705, 0.605], [10.659, 8.091, 7.592], [9.926, 6.392, 3.418], [6.261, 7.307, 4.481], [10.29, 9.531, 10.982], [2.767, 8.704, 5.055], [0.732, 4.562, 5.336], [8.318, 3.095, 3.223]]}}, "run_times": ["melt and quench on the learned potential PET-MAD-S 1.6 (with VASP's single points, to correct its pressure), 6 runs (100 to 103 atoms): 8,023 to 23,661 s each on 4 vCPUs (AMD EPYC).", "r²SCAN+rVV10 relaxation in VASP, 6 runs (100 to 103 atoms): 760 to 3,988 s each on 16 vCPUs (AMD EPYC, Intel Xeon).", "r²SCAN response to a field in VASP, 4 runs (100 to 103 atoms): 1,231 to 2,581 s each on 16 vCPUs (AMD EPYC, Intel Xeon).", "r²SCAN+rVV10 force constants in VASP, 4 runs (100 to 103 atoms): 506 to 927 s each on 16 vCPUs (AMD EPYC).", "r²SCAN+rVV10 elastic constants in VASP, 6 runs (100 to 103 atoms): 793 to 1,285 s each on 16 vCPUs (AMD EPYC, Intel Xeon).", "HSE06 levels in VASP, 4 runs (100 to 103 atoms): 298 to 370 s each on 16 vCPUs (AMD EPYC, Intel Xeon).", "r²SCAN optical spectrum in VASP, 4 runs (100 to 103 atoms): 464 to 681 s each on 16 vCPUs (AMD EPYC, Intel Xeon)."]}